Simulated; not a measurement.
{"material": "amorphous Ge₂₄Sb₁₉Se₄₄S₁₃", "nominal_atomic_percent": {"Ge": 24.0, "S": 13.0, "Sb": 19.0, "Se": 44.0}, "how_its_cells_were_made": "A learned potential (a NEP) cooled 6 melts of about 100 atoms (starting temperature 1200 K) at 0.7 K/ps, under 0.3 GPa, and another, PET-MAD, annealed them. VASP, in r²SCAN+rVV10 without spin, then relaxed each glass's atoms and volume at 0 K. The melts were cooled under a load, which was chosen to bring six trial glasses near their measured densities. So fast a quench leaves more disorder than a real glass has, and the composition may really crystallise or unmix.", "cell": "Number 1 of 6. One cell's values scatter about the glass's.", "atoms_in_the_cell": {"Ge": 23, "S": 13, "Sb": 18, "Se": 43}, "structure": {"method": "A learned potential's quench, last relaxed in r²SCAN+rVV10 by our DFT code.", "cubic_cell_side_angstrom": 14.067, "positions_angstrom": {"Ge": [[0.45, 10.98, 4.48], [2.47, 8.27, 3.26], [1.9, 12.62, 1.28], [11.08, 4.04, 12.52], [9.75, 10.45, 2.53], [8.67, 8.03, 10.62], [11.3, 9.79, 5.46], [2.47, 10.3, 0.2], [11.39, 8.82, 8.35], [7.57, 6.06, 4.57], [0.95, 13.55, 10.81], [13.41, 13.98, 7.82], [6.41, 0.96, 3.76], [6.17, 9.31, 3.96], [12.85, 2.14, 6.77], [0.58, 4.99, 13.27], [3.64, 12.69, 4.86], [6.29, 2.68, 0.56], [3.49, 0.51, 1.4], [0.13, 11.42, 8.02], [10.62, 1.24, 9.65], [5.2, 9.54, 12.04], [9.23, 0.91, 13.28]], "S": [[8.85, 1.56, 6.1], [0.26, 1.15, 9.51], [1.82, 11.87, 9.61], [7.28, 9.97, 11.42], [11.33, 13.43, 8.79], [8.54, 7.19, 6.21], [4.01, 9.85, 3.06], [2.71, 6.49, 1.93], [6.13, 7.01, 3.25], [6.61, 2.98, 2.74], [10.41, 8.68, 3.75], [4.11, 0.78, 3.58], [1.68, 6.45, 8.57]], "Sb": [[10.85, 4.82, 5.52], [12.42, 7.46, 11.31], [3.16, 5.13, 3.96], [2.2, 4.35, 9.78], [4.45, 12.27, 8.13], [1.89, 7.96, 10.52], [7.59, 13.16, 2.12], [6.45, 1.08, 6.51], [4.8, 5.72, 7.29], [8.78, 3.7, 7.28], [13.14, 12.44, 12.42], [0.74, 1.98, 13.35], [6.8, 7.83, 7.86], [9.88, 10.31, 13.21], [7.78, 12.88, 9.86], [0.56, 3.71, 3.91], [6.88, 6.28, 13.56], [11.94, 6.12, 1.52]], "Se": [[8.02, 2.93, 13.01], [8.28, 1.38, 9.73], [12.82, 8.34, 6.5], [1.35, 13.09, 3.67], [7.18, 6.12, 11.0], [9.34, 4.96, 3.42], [6.78, 12.59, 6.79], [4.71, 3.97, 9.19], [12.24, 9.99, 10.18], [4.95, 8.03, 13.83], [12.12, 3.64, 0.72], [0.62, 3.66, 6.54], [10.2, 7.57, 12.82], [2.4, 2.61, 1.13], [8.09, 9.78, 0.98], [10.97, 6.65, 9.17], [9.8, 10.23, 7.26], [1.85, 10.6, 6.33], [5.45, 0.51, 0.05], [4.05, 11.47, 12.75], [11.46, 3.19, 8.57], [11.32, 1.42, 12.07], [2.65, 5.88, 11.97], [11.53, 10.96, 1.07], [4.29, 8.75, 9.93], [13.89, 13.76, 0.56], [13.2, 4.64, 11.28], [9.65, 0.61, 1.52], [13.84, 7.16, 14.05], [6.43, 4.27, 5.78], [4.98, 4.49, 13.9], [11.62, 2.42, 4.76], [12.33, 11.84, 4.81], [13.39, 5.98, 3.67], [0.36, 9.37, 2.79], [0.34, 10.3, 12.92], [3.25, 0.11, 6.82], [5.34, 13.67, 10.15], [5.3, 9.25, 6.33], [2.34, 7.19, 5.34], [2.61, 0.64, 12.08], [8.99, 12.1, 4.05], [8.28, 12.95, 12.57]]}}, "density": {"method": "The volume that VASP's r²SCAN+rVV10 gave after the learned potential's quench.", "known_error": "It was about 4% under the measured density in 32 chalcogenide glasses and films.", "g_per_cm3": 4.58}, "thermal_conductivity": {"method": "Calculated by the harmonic theory of Allen and Feldman, in r²SCAN+rVV10 without spin, by our plane-wave PAW DFT code. That relaxed the cell's atoms again at its volume, to 0.003 eV/Å, and found its force constants by perturbation theory, at 300 eV and Γ. They were interpolated to 4×4×4 wavevectors, with the long-ranged forces of the Born charges. A mode's diffusivity sums its couplings to the others by the heat flux, and we gave that sum's delta function a Gaussian's standard deviation of 0.43 meV, which is four spacings of the lower half of the modes. The modes have Bose–Einstein statistics, and the structure is frozen at every temperature. Anharmonicity, the long free paths of sound waves, any electrons' heat and a film's interfaces are left out.", "known_error": "It usually reads low, and it failed its check on changes. For about 35 chalcogenide glasses and films at room temperature, it gave a median of about 0.75 of the measured value, and 0.6 to 1.15 for eight in ten. Most bulk selenides read about 0.7, as did Ge₂Sb₂Te₅, the best-measured film, while one laboratory's films and two Te-rich glasses mostly read high. It followed the changes among bulk Ge–Ga–Se glasses, but among like tellurides it did worse than assuming none. Other temperatures are unchecked, and many such glasses soften or crystallise below 600 K.", "at_300_k_w_per_m_k": 0.167, "along_x_y_and_z_at_300_k_w_per_m_k": [0.169, 0.15, 0.183], "by_temperature_w_per_m_k": {"100 K": 0.15, "150 K": 0.16, "200 K": 0.164, "250 K": 0.166, "300 K": 0.167, "400 K": 0.168, "500 K": 0.169, "600 K": 0.169}}, "dielectric_response": {"method": "Perturbation theory in r²SCAN+rVV10 by our DFT code, on one shifted k-point, with the ions' part from the harmonic modes at Γ. One soft mode can dominate that part in a cell.", "known_error": "These weren't checked against measurements, and defect levels in a quenched cell's gap can inflate them. In 99 chalcogenide cells the electronic constant was a median 6% above that of a method in VASP, and the static one 9%.", "electronic_dielectric_constant": 8.87, "static_dielectric_constant": 17.7, "mean_born_charges_e": {"Ge": 2.31, "S": -1.89, "Sb": 2.51, "Se": -1.71}}, "run_times": ["r²SCAN+rVV10 relaxation, perturbation theory with a field and Allen–Feldman sums in our DFT code (97 atoms): 795 s on 16 vCPUs (AMD EPYC)."]}